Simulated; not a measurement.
{"formula": "SrPtAu", "space_group": "Imma", "property": "electric field gradients and quadrupole couplings", "method": {"name": "r²SCAN", "program": "dft", "known_error": "These runs use's own PAW data, which differ from the ground state's."}, "notes": ["The gradients are for atoms at rest. Vzz is the tensor's principal value of largest size. A coupling is the size of eQVzz/h, for the isotope's tabulated quadrupole moment Q (Stone, IAEA, INDC(NDS)-0833, 2021).", "Spin–orbit coupling is left out, which can move the gradients at and beside Pt and Au. In our tests it moved some heavy elements' by next to nothing, and Bi's in Bi₂Se₃ by over half.", "We haven't compared a gradient at Pt with measurement, so the known error doesn't cover it."], "caution": "Some of these results are doubtful; see the notes after them.", "values": {"sites": {"Sr": {"Vzz_1e21_V_per_m2": 0.53, "asymmetry": 0.34, "isotope": "87Sr", "quadrupole_coupling_size_MHz": 3.89, "highest_NQR_line_MHz": 0.643}, "Pt": {"Vzz_1e21_V_per_m2": -24.8, "asymmetry": 0.07}, "Au": {"Vzz_1e21_V_per_m2": -30.4, "asymmetry": 0.24, "Vzz_axis": "at 33° to its shortest bond (to Pt)", "isotope": "197Au", "quadrupole_coupling_size_MHz": 402, "highest_NQR_line_MHz": 203}}}, "structure": {"cell": {"a": 5.622, "b": 5.69, "c": 7.926}, "sites": [["Sr", "4e", 0, 0.25, 0.6286], ["Pt", "4a", 0, 0, 0], ["Au", "4c", 0.25, 0.25, 0.25]], "relaxed_in": "r²SCAN", "starting_structure": "a calculated one from the Alexandria database"}, "ground_state": {"method": "r²SCAN", "program": "dft", "energy_above_hull_meV_per_atom": 68, "magnetic_order": "none"}, "notes_on_the_results": {"notes": ["By Löwdin's projections in the DFT code, Au's d orbitals hold 9.63 electrons, and dxy + dx²−y² − (dxz + dyz)/2 − dz² is +0.04, with z along the axis of Vzz. These counts move charge from anions to cations, so they compare only between sites with like neighbours, and to about 0.03 electron. A positive imbalance makes Vzz more positive, but uneven p orbitals, which aren't counted, often outweigh it.", "The gradient at Pt is what is left of large parts that cancel.", "The gradient at Au is less sure than the known error says. Those of linear gold(I) were 11 to 38% too small, and those of square-planar gold(III) up to 1.9 mm/s off, most of all where the measured one is near zero.", "At Sr and Pt, a coarser mesh of k-points may change the gradient by up to a quarter, or by 0.04 × 10²¹ V/m² where it is small."]}, "run_times": {"this_property": ["r²SCAN single point with electric field gradients (6 atoms, 15×15×15 k-mesh): 3.7 min on 4 vCPUs (Intel Xeon).", "r²SCAN single point with electric field gradients on a coarser k-mesh as a check (6 atoms, 1,536 k-points): 51 s on 4 vCPUs (Intel Xeon).", "r²SCAN single point (6 atoms, 9×9×9 k-mesh): 23 s on 4 vCPUs (AMD EPYC).", "Together these used 20 vCPU-minutes."]}}